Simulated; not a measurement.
{"material": "amorphous Ta₈₅Ga₈Zr₇ oxide", "family": "optical oxide films and glasses", "design": {"base": "Ta", "second": "Ga", "second_percent": 8, "third": "Zr", "third_percent": 7, "fourth": null, "fourth_percent": 0}, "nominal_atomic_percent": {"Ga": 2.36, "O": 70.46, "Ta": 25.11, "Zr": 2.07}, "method": "One cell of this glass, which learned potentials quenched from the melt and DFT then relaxed. One cell's values scatter about the glass's. Springs kept the hot anions from pairing. So fast a quench leaves more disorder than a real glass has, and the composition may really crystallise or unmix. VASP then calculated the cells in r²SCAN+rVV10 at one k-point, without spin. A cell counts as relaxed if no force is over 0.15 eV/Å. A learned potential proposes how the ions follow a strain or a field, and directions in which it slides are pinned. That can leave one cell's modulus a fifth too high. The moduli are Voigt's averages, an upper bound. Neighbours are counted within 1.32 times the cation's usual distance to its three nearest anions, and their means are over the cations. The mean bond length averages each kind of bond's median. The formation energy is from the elements' crystals and molecules, whose runs had their own cutoff and k-meshes, with no correction. The electrons' responses are plain r²SCAN's. The spectrum is of independent electrons on a finer mesh, with the empty bands raised by HSE06's shift. Tauc's line is fitted where α is 30,000 to 200,000 per cm, and no gap is given where it ends well below the cells' lowest transitions. The index is at 633 nm, from ε∞ in a finite field, with that spectrum's dispersion.", "check_against_measurements": {"summary": "Against measurements on dense films and bulk glasses of oxides and oxynitrides, this method's mean error, and its root-mean-square error in a change, were: density 1% low and 5% (45 cases); Young's modulus 18% low and 21% (29 cases); index 1% high and 3% (34 cases); dielectric constant κ 3% low and 37% (76 cases); Tauc gap 13% low and 23% (31 cases, and 1 with no value). Over amorphous materials of all sorts, they were 1% high and 2% for 50 bond lengths, and 1% high and 13% for 53 coordination numbers. No formation energy or thermal conductivity was compared.", "properties": {"density": {"bar": "met", "least_change_taken_as_resolved": "12%"}, "Young's modulus": {"bar": "missed, with an error in a change of 21% (23% among films), against a bar of 11% and 64% for predicting no change", "least_change_taken_as_resolved": "26%"}, "refractive index": {"bar": "missed, with an error in a change of 4.1% among films, against a bar of 3.5% and 19% for predicting no change", "least_change_taken_as_resolved": "7%"}, "dielectric constant κ": {"bar": "missed, with an error in a change of 37% (45% among films), against a bar of 15% and 90% for predicting no change", "least_change_taken_as_resolved": "57%"}, "Tauc gap": {"bar": "missed, with an error in a change of 23%, against a bar of 9% and 39% for predicting no change", "least_change_taken_as_resolved": "26%"}, "mean bond length": {"bar": "missed, with an error in a change of 2.7% among films, against a bar of 2% and 22% for predicting no change", "least_change_taken_as_resolved": "4%"}, "mean coordination number": {"bar": "missed, with an error in a change of 13% (15% among films), against a bar of 10% and 69% for predicting no change", "least_change_taken_as_resolved": "17%"}}}, "atoms_in_the_cell": {"Ga": 3, "O": 71, "Ta": 25, "Zr": 2}, "density_g_per_cm3": 6.967, "youngs_modulus_gpa": 93.334, "mean_coordination": 5.4, "mean_bond_length_angstrom": 1.948, "formation_energy_ev_per_atom": -2.983, "bulk_modulus_gpa": 71.301, "shear_modulus_gpa": 36.407, "failures": [], "structure_from_the_learned_potential": {"cubic_cell_side_angstrom": 11.311, "positions_angstrom": {"Ga": [[10.118, 8.141, 9.556], [3.595, 0.193, 5.926], [1.33, 2.553, 0.841]], "O": [[2.249, 3.72, 5.437], [5.946, 5.792, 0.27], [3.707, 10.147, 0.72], [8.556, 5.25, 1.35], [0.529, 4.192, 1.022], [2.239, 2.15, 10.599], [4.944, 7.502, 1.624], [7.391, 2.431, 10.779], [5.027, 9.514, 8.021], [2.499, 6.219, 1.717], [4.187, 4.738, 3.857], [4.392, 5.163, 6.901], [0.644, 8.617, 10.117], [3.004, 7.664, 8.11], [6.4, 10.045, 0.889], [8.781, 4.237, 4.29], [9.47, 6.565, 10.294], [0.013, 7.068, 8.334], [9.641, 8.619, 5.394], [3.127, 8.999, 3.101], [3.452, 5.709, 9.935], [5.603, 10.245, 3.391], [3.799, 0.631, 7.773], [4.777, 1.716, 1.104], [7.583, 1.995, 4.703], [7.798, 10.625, 4.999], [8.451, 0.249, 0.353], [7.597, 4.484, 8.18], [5.058, 3.6, 9.372], [1.059, 6.945, 3.819], [0.662, 5.865, 10.548], [7.046, 1.145, 2.462], [0.026, 5.581, 6.084], [6.452, 4.578, 5.634], [9.531, 1.444, 9.291], [9.142, 9.192, 10.738], [2.439, 10.751, 9.733], [7.779, 7.864, 1.589], [2.292, 2.456, 2.478], [3.459, 7.168, 5.194], [9.555, 8.66, 7.841], [10.792, 6.435, 1.684], [2.35, 1.006, 4.969], [10.026, 0.141, 6.623], [7.515, 10.465, 7.742], [6.614, 1.795, 7.822], [0.503, 4.115, 3.612], [8.987, 2.867, 6.803], [9.766, 3.667, 10.691], [2.861, 7.813, 10.907], [11.219, 3.449, 8.201], [6.355, 6.39, 3.614], [11.208, 1.325, 0.551], [8.926, 6.171, 6.45], [5.447, 0.107, 5.985], [0.999, 10.248, 1.153], [9.561, 10.096, 2.333], [0.001, 1.177, 3.395], [0.718, 9.789, 3.913], [0.115, 2.513, 5.894], [5.697, 7.385, 6.255], [6.462, 3.929, 2.44], [3.232, 9.656, 5.831], [4.889, 1.709, 4.004], [0.776, 0.932, 8.169], [3.93, 4.311, 0.959], [2.666, 2.968, 7.957], [9.173, 2.541, 1.769], [1.882, 5.352, 8.073], [0.861, 8.238, 6.111], [5.67, 0.309, 9.848]], "Ta": [[8.851, 10.053, 6.413], [10.331, 1.832, 7.627], [4.197, 8.306, 6.865], [5.833, 11.258, 8.035], [8.234, 4.488, 6.135], [1.99, 8.333, 4.589], [2.359, 1.245, 8.971], [10.217, 5.341, 0.125], [10.51, 7.369, 6.574], [6.391, 0.541, 4.243], [0.898, 5.552, 2.48], [5.133, 5.833, 4.994], [2.108, 9.574, 11.084], [9.506, 1.845, 11.261], [6.829, 3.104, 9.076], [1.651, 6.897, 9.415], [11.273, 10.803, 2.632], [3.972, 6.058, 0.492], [3.671, 4.505, 8.394], [4.66, 9.295, 2.09], [0.967, 4.169, 6.773], [6.989, 6.13, 1.789], [1.3, 2.425, 4.317], [8.291, 9.603, 0.962], [7.94, 2.971, 3.094]], "Zr": [[6.302, 0.815, 0.415], [4.361, 3.023, 2.558]]}}, "structure_relaxed_by_dft": {"cubic_cell_side_angstrom": 11.299, "positions_angstrom": {"Ga": [[10.11, 8.121, 9.533], [3.618, 0.228, 5.877], [1.353, 2.556, 0.83]], "O": [[2.243, 3.699, 5.419], [5.941, 5.752, 0.272], [3.717, 10.137, 0.714], [8.55, 5.202, 1.386], [0.524, 4.187, 1.027], [2.27, 2.165, 10.575], [4.962, 7.474, 1.623], [7.386, 2.415, 10.787], [5.013, 9.519, 8.031], [2.495, 6.223, 1.713], [4.16, 4.744, 3.857], [4.374, 5.168, 6.892], [0.656, 8.605, 10.109], [2.999, 7.654, 8.11], [6.393, 10.022, 0.889], [8.779, 4.261, 4.297], [9.445, 6.556, 10.295], [0.001, 7.066, 8.329], [9.643, 8.606, 5.368], [3.141, 8.976, 3.091], [3.424, 5.682, 9.937], [5.597, 10.252, 3.384], [3.814, 0.662, 7.743], [4.756, 1.707, 1.131], [7.602, 2.01, 4.689], [7.79, 10.62, 4.987], [8.431, 0.239, 0.361], [7.578, 4.492, 8.188], [5.041, 3.576, 9.366], [1.058, 6.954, 3.816], [0.649, 5.849, 10.536], [7.029, 1.175, 2.459], [0.035, 5.581, 6.071], [6.426, 4.569, 5.63], [9.522, 1.425, 9.278], [9.16, 9.187, 10.715], [2.445, 10.742, 9.709], [7.783, 7.831, 1.559], [2.289, 2.451, 2.487], [3.457, 7.162, 5.197], [9.541, 8.663, 7.816], [10.778, 6.445, 1.681], [2.306, 0.985, 4.956], [10.028, 0.137, 6.604], [7.515, 10.463, 7.74], [6.608, 1.811, 7.796], [0.487, 4.113, 3.612], [8.964, 2.862, 6.807], [9.739, 3.662, 10.676], [2.873, 7.796, 10.894], [11.203, 3.448, 8.203], [6.343, 6.396, 3.625], [11.213, 1.329, 0.529], [8.91, 6.172, 6.454], [5.473, 0.093, 5.984], [1.007, 10.226, 1.155], [9.542, 10.059, 2.346], [11.274, 1.175, 3.378], [0.732, 9.79, 3.919], [0.087, 2.513, 5.878], [5.709, 7.39, 6.252], [6.442, 3.943, 2.456], [3.252, 9.66, 5.81], [4.858, 1.69, 4.049], [0.782, 0.935, 8.156], [3.912, 4.286, 0.972], [2.634, 2.973, 7.925], [9.183, 2.521, 1.763], [1.874, 5.351, 8.062], [0.883, 8.237, 6.126], [5.641, 0.356, 9.837]], "Ta": [[8.853, 10.036, 6.407], [10.326, 1.83, 7.611], [4.197, 8.307, 6.863], [5.83, 11.26, 8.018], [8.207, 4.49, 6.15], [1.99, 8.352, 4.585], [2.373, 1.237, 8.954], [10.202, 5.332, 0.135], [10.512, 7.357, 6.553], [6.413, 0.551, 4.24], [0.895, 5.556, 2.485], [5.11, 5.844, 5.005], [2.11, 9.561, 11.067], [9.494, 1.835, 11.239], [6.822, 3.097, 9.08], [1.657, 6.882, 9.41], [11.251, 10.784, 2.623], [3.973, 6.038, 0.494], [3.662, 4.489, 8.388], [4.677, 9.284, 2.076], [0.97, 4.156, 6.766], [6.974, 6.108, 1.806], [1.272, 2.418, 4.298], [8.296, 9.58, 0.951], [7.959, 3.008, 3.081]], "Zr": [[6.28, 0.807, 0.423], [4.373, 3.023, 2.589]]}}, "run_times": ["melt and quench on the learned potential PET-MAD-S 1.6 (with VASP's single points, to correct its pressure), 6 runs (101 to 102 atoms): 5,236 to 9,577 s each on 4 vCPUs (AMD EPYC).", "r²SCAN+rVV10 relaxation in VASP, 6 runs (101 to 102 atoms): 679 to 5,922 s each on 16 vCPUs (AMD EPYC, Intel Xeon).", "r²SCAN response to a field in VASP, 4 runs (101 to 102 atoms): 2,133 to 4,031 s each on 16 vCPUs (AMD EPYC).", "r²SCAN response to a field in VASP (again, by damped steps, as the Born charges had missed their sum rule) (102 atoms): 4,583 s on 16 vCPUs (AMD EPYC).", "r²SCAN+rVV10 force constants in VASP, 4 runs (101 to 102 atoms): 1,096 to 1,395 s each on 16 vCPUs (AMD EPYC, Intel Xeon).", "r²SCAN+rVV10 elastic constants in VASP, 5 runs (101 to 102 atoms): 1,713 to 3,175 s each on 16 vCPUs (AMD EPYC).", "HSE06 levels in VASP, 4 runs (101 to 102 atoms): 294 to 849 s each on 16 vCPUs (AMD EPYC, Intel Xeon).", "r²SCAN optical spectrum in VASP, 4 runs (101 to 102 atoms): 775 to 1,277 s each on 16 vCPUs (AMD EPYC).", "r²SCAN+rVV10 elastic constants in VASP, with no result: 2,325 s on 16 vCPUs (AMD EPYC)."]}